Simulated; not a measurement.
{"material": "amorphous B₀.₅Si₀.₅N₁.₁₇ on SiGe", "family": "amorphous insulators on silicon, germanium and other cubic channels", "design": {"channel": "SiGe", "host": "Si", "guest": "B", "share": 0.5, "nitrogen": 1}, "what": "band alignment of amorphous B₀.₅Si₀.₅N₁.₁₇ and SiGe(001), as the mean of 10 stacks", "method": "A stack is periodic, with two abrupt interfaces on SiGe(001), and has no native oxide, interlayer, hydrogen or fixed charge. The insulator has just enough extra anions to take the electrons of the faces' cut bonds. The channel is an unstrained, ordered cell of eight atoms, and not a random alloy. The insulator was melted and quenched between the faces by the learned potential PET-MAD, with every mass set to 25 u, under restraints that keep the channel whole, its back bonds free of anions, the anions apart and the film unpolarised. Then r²SCAN relaxed it for up to about eight steps at one k-point, with the channel's inner planes held, and lined up the two sides by the potentials at their atoms. The insulator's edges are medians over 5 cells of the glass alone, which PET-MAD quenched and r²SCAN relaxed. They are from PBE0 with 1/ε∞ of exact exchange, in one snapshot of PET-MAD's zero-point and 300 K vibrations. The channel's edges are HSE06's at r²SCAN's lattice, with the valence edge raised as spin–orbit coupling raises r²SCAN's. The code is our DFT code, but for the channel's lattice and spin–orbit shift and the glass's ε∞, which are VASP's. The optical permittivity is from r²SCAN in VASP.", "check_against_measurements": {"summary": "This method failed its check, against internal photoemission from one group on 12 channels and photoemission from seven groups on silicon. Between channels, a change in the insulator's conduction edge over the channel's valence edge was 0.68 eV off (root mean square), where 0.5 was allowed and predicting no change gives 0.70. A change of insulator was 0.69 eV off for electrons, against 0.64, and 0.87 for holes, against 0.92. Without silica, both were about twice as far off as predicting no change. Against internal photoemission, the conduction edges of insulators other than silica lay 0.5 eV too low on silicon, on average, and 0.5 eV too high on germanium. Barriers for holes were 0.7 eV too high on average, and Al₂O₃'s and HfO₂'s on silicon 0.9 to 2.3 eV too high. Nine of the alloy channels weren't compared, SiGe among them. The channel's gap, which the barrier for electrons subtracts, is unchecked, as are the density, the permittivity and the bonds.", "properties": {}}, "caveats": ["The potential feels no long-range field, and it sets where the ions near the interface end up, and so the interface's dipole. Melting eight pairs again in r²SCAN moved their mean barriers by up to 0.7 eV, and the standard errors leave that out.", "A stack has a gap if r²SCAN gives it over 0.3 eV at its one k-point. The others are averaged in, and the mean is unsound if they are the majority.", "By our own rule, a cell is partly crystallised if its cations' strongest Bragg peak is over half a perfect crystal's. Glassy ones have 0.15 to 0.4 of it, and some lie between.", "The hybrid's gaps of these glasses can miss those of real films by about 2 eV either way. Silica's is 9.9 eV against a measured 8.9 (Afanas'ev and Stesmans, 2000)."], "percent_of_stacks_with_a_gap": 0.0, "channel_gap_ev": 0.881, "values": {"electron_barrier_ev": null, "hole_barrier_ev": null, "insulator_gap_ev": 5.28, "density_g_cm3": 2.395, "optical_permittivity": 3.563}, "standard_errors_of_sampling": {"electron_barrier_ev": 0.125, "hole_barrier_ev": 0.125, "insulator_gap_ev": 0.174, "density_g_cm3": 0.044, "optical_permittivity": 0.071}, "standard_deviation_between_stacks_ev": 0.242, "with_the_glass_edges_from": {"r2scan": {"electron_barrier_ev": null, "hole_barrier_ev": null}, "hse06": {"electron_barrier_ev": null, "hole_barrier_ev": null}, "dielectric_dependent_pbe0_at_rest": {"electron_barrier_ev": null, "hole_barrier_ev": null}}, "partly_crystallised_but_counted_with_the_rest": {"stacks": "0 of 10", "cells_of_the_glass": "0 of 5"}, "definitions": "The barrier for holes is the channel's valence edge less the insulator's, and that for electrons is the insulator's conduction edge less the channel's. By our own rule, the glass's valence edge passes over one filled level for every 20 anions, which in oxides usually puts it 0.2 to 0.7 eV under the highest, and with nitrogen can put it further. Its conduction edge passes over up to as many empty levels that are spread over fewer than ten atoms.", "notes_on_the_results": {"why_null": "Most of this design's stacks have no gap, so charge can cross their interfaces and pin the line-up. The mean barriers are left null, as are those of each stack with no gap."}, "run_times": ["r²SCAN and HSE06 on the channel's crystal in our DFT code (8 atoms): 40 s on 16 vCPUs (AMD EPYC).", "melt, quench and vibrations of the glass with PET-MAD, 6 runs (143 atoms): 3,336 to 3,526 s each on 4 vCPUs (AMD EPYC).", "r²SCAN relaxation of the glass in our DFT code, 5 runs (143 atoms): 139 to 373 s each on 16 vCPUs (AMD EPYC, Intel Xeon).", "levels of the glass in our DFT code, once with HSE06 and twice with dielectric-dependent PBE0, 5 runs (143 atoms): 157 to 304 s each on 16 vCPUs (AMD EPYC).", "r²SCAN relaxation of the glass in our DFT code, with no result: 268 s on 16 vCPUs (AMD EPYC).", "melt and quench of the insulator on the channel with PET-MAD, 10 runs (272 atoms): 706 to 1,615 s each on 16 vCPUs (AMD EPYC, Intel Xeon).", "r²SCAN relaxation of the stack in our DFT code, 10 runs (272 atoms): 162 to 262 s each on 16 vCPUs (AMD EPYC, Intel Xeon)."]}